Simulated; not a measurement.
{"series": "on bare α-quartz SiO₂(0001), closed by siloxane bridges: HfL₄ dissociates at its bond to L", "what_changes": "the ligand L", "about": "These values are gathered from the members' own records, and the series may have further members that aren't given here. A pair of members is compared in the methods that have both. The methods disagree on it if two put it in opposite orders, each by more than any stated margin, and it's otherwise too close to tell if one is within that margin. Signs are counted likewise. A percentage is null where the mean size is within the margin. Agreement between methods doesn't show that they're right.", "quantities": [{"quantity": "the barrier from the lowest earlier minimum on the surface to the saddle, in eV", "methods_and_checks": ["Plane-wave PAW DFT on slabs in the DFT code, with no zero-point terms. A learned potential proposed the structures, r²SCAN+rVV10 converged them, and any other method is a single point on those. This sort of step missed our check against measurements. Against 2 measured activation energies of water's and methanol's sticking on Si(001), with zero-point terms added, r²SCAN+rVV10 was off by 0.45 eV on average (123% of their mean size), and too low in each. On the same structures the error was 0.27 eV (74%) in HSE06-D3(BJ), 0.33 eV (92%) in rev-vdW-DF2, 0.15 eV (40%) in RPBE. An apparent activation energy of sticking is only a rough measure of the saddle's energy from the gas. No precursor was checked. RPBE has no dispersion term, so can put a state that dispersion binds, as it does a large adsorbed molecule, far too high. The methods' agreement is therefore also counted without it."], "members": [{"member": "Cl", "note": "Its own record lists a doubt. Its saddle is very loose, or another motion's.", "r²SCAN+rVV10": 4.04, "HSE06-D3(BJ)": 3.99, "rev-vdW-DF2": 3.93, "RPBE": 4.36, "ωB97M-V": 3.98}, {"member": "NEtMe", "note": "Its own record lists a doubt.", "r²SCAN+rVV10": 3.23, "HSE06-D3(BJ)": 3.2, "rev-vdW-DF2": 3.1, "RPBE": 4.13, "ωB97M-V": 3.07}], "agreement": {"margin": 0.03, "all methods but RPBE": {"on_each_member's_sign": {"agree": 2, "disagree": 0}, "on_each_pair's_order": {"agree": 1, "disagree": 0}}, "all methods": {"on_each_member's_sign": {"agree": 2, "disagree": 0}, "on_each_pair's_order": {"agree": 1, "disagree": 0}}, "HSE06-D3(BJ) against r²SCAN+rVV10": {"on_each_member's_sign": {"agree": 2, "disagree": 0}, "on_each_pair's_order": {"agree": 1, "disagree": 0}, "mean_difference": -0.04, "mean_absolute_difference_as_percent_of_the_mean_size": 1.1, "mean_absolute_difference_in_changes_between_members_as_percent_of_their_mean_size": 2.5}, "rev-vdW-DF2 against r²SCAN+rVV10": {"on_each_member's_sign": {"agree": 2, "disagree": 0}, "on_each_pair's_order": {"agree": 1, "disagree": 0}, "mean_difference": -0.12, "mean_absolute_difference_as_percent_of_the_mean_size": 3.3, "mean_absolute_difference_in_changes_between_members_as_percent_of_their_mean_size": 2.5}, "ωB97M-V against r²SCAN+rVV10": {"on_each_member's_sign": {"agree": 2, "disagree": 0}, "on_each_pair's_order": {"agree": 1, "disagree": 0}, "mean_difference": -0.11, "mean_absolute_difference_as_percent_of_the_mean_size": 3.0, "mean_absolute_difference_in_changes_between_members_as_percent_of_their_mean_size": 12.3}, "RPBE against r²SCAN+rVV10": {"on_each_member's_sign": {"agree": 2, "disagree": 0}, "on_each_pair's_order": {"agree": 1, "disagree": 0}, "mean_difference": 0.61, "mean_absolute_difference_as_percent_of_the_mean_size": 16.8, "mean_absolute_difference_in_changes_between_members_as_percent_of_their_mean_size": 71.6}}}, {"quantity": "the largest rise on the whole way from the reactants to the products, any desorption included, in eV", "methods_and_checks": ["Plane-wave PAW DFT on slabs in the DFT code, with no zero-point terms. A learned potential proposed the structures, r²SCAN+rVV10 converged them, and any other method is a single point on those. This sort of step missed our check against measurements. Against 2 measured activation energies of water's and methanol's sticking on Si(001), with zero-point terms added, r²SCAN+rVV10 was off by 0.45 eV on average (123% of their mean size), and too low in each. On the same structures the error was 0.27 eV (74%) in HSE06-D3(BJ), 0.33 eV (92%) in rev-vdW-DF2, 0.15 eV (40%) in RPBE. An apparent activation energy of sticking is only a rough measure of the saddle's energy from the gas. No precursor was checked. RPBE has no dispersion term, so can put a state that dispersion binds, as it does a large adsorbed molecule, far too high. The methods' agreement is therefore also counted without it."], "members": [{"member": "Cl", "note": "Its own record lists a doubt. Its saddle is very loose, or another motion's.", "r²SCAN+rVV10": 4.04, "HSE06-D3(BJ)": 3.99, "rev-vdW-DF2": 3.93, "RPBE": 4.6, "ωB97M-V": 3.98}, {"member": "NEtMe", "note": "Its own record lists a doubt.", "r²SCAN+rVV10": 3.23, "HSE06-D3(BJ)": 3.2, "rev-vdW-DF2": 3.1, "RPBE": 4.68, "ωB97M-V": 3.07}], "agreement": {"margin": 0.03, "all methods but RPBE": {"on_each_member's_sign": {"agree": 2, "disagree": 0}, "on_each_pair's_order": {"agree": 1, "disagree": 0}}, "all methods": {"on_each_member's_sign": {"agree": 2, "disagree": 0}, "on_each_pair's_order": {"agree": 0, "disagree": 1}}, "HSE06-D3(BJ) against r²SCAN+rVV10": {"on_each_member's_sign": {"agree": 2, "disagree": 0}, "on_each_pair's_order": {"agree": 1, "disagree": 0}, "mean_difference": -0.04, "mean_absolute_difference_as_percent_of_the_mean_size": 1.1, "mean_absolute_difference_in_changes_between_members_as_percent_of_their_mean_size": 2.5}, "rev-vdW-DF2 against r²SCAN+rVV10": {"on_each_member's_sign": {"agree": 2, "disagree": 0}, "on_each_pair's_order": {"agree": 1, "disagree": 0}, "mean_difference": -0.12, "mean_absolute_difference_as_percent_of_the_mean_size": 3.3, "mean_absolute_difference_in_changes_between_members_as_percent_of_their_mean_size": 2.5}, "ωB97M-V against r²SCAN+rVV10": {"on_each_member's_sign": {"agree": 2, "disagree": 0}, "on_each_pair's_order": {"agree": 1, "disagree": 0}, "mean_difference": -0.11, "mean_absolute_difference_as_percent_of_the_mean_size": 3.0, "mean_absolute_difference_in_changes_between_members_as_percent_of_their_mean_size": 12.3}, "RPBE against r²SCAN+rVV10": {"on_each_member's_sign": {"agree": 2, "disagree": 0}, "on_each_pair's_order": {"agree": 0, "disagree": 1}, "mean_difference": 1.0, "mean_absolute_difference_as_percent_of_the_mean_size": 27.6, "mean_absolute_difference_in_changes_between_members_as_percent_of_their_mean_size": 109.9}}}, {"quantity": "the saddle's energy from the gas, in eV", "methods_and_checks": ["Plane-wave PAW DFT on slabs in the DFT code, with no zero-point terms. A learned potential proposed the structures, r²SCAN+rVV10 converged them, and any other method is a single point on those. This sort of step missed our check against measurements. Against 2 measured activation energies of water's and methanol's sticking on Si(001), with zero-point terms added, r²SCAN+rVV10 was off by 0.45 eV on average (123% of their mean size), and too low in each. On the same structures the error was 0.27 eV (74%) in HSE06-D3(BJ), 0.33 eV (92%) in rev-vdW-DF2, 0.15 eV (40%) in RPBE. An apparent activation energy of sticking is only a rough measure of the saddle's energy from the gas. No precursor was checked. RPBE has no dispersion term, so can put a state that dispersion binds, as it does a large adsorbed molecule, far too high. The methods' agreement is therefore also counted without it."], "members": [{"member": "Cl", "note": "Its own record lists a doubt. Its saddle is very loose, or another motion's.", "r²SCAN+rVV10": 3.64, "HSE06-D3(BJ)": 3.43, "rev-vdW-DF2": 3.6, "RPBE": 4.6, "ωB97M-V": 3.53}, {"member": "NEtMe", "note": "Its own record lists a doubt.", "r²SCAN+rVV10": 2.45, "HSE06-D3(BJ)": 2.27, "rev-vdW-DF2": 2.43, "RPBE": 4.68, "ωB97M-V": 2.2}], "agreement": {"margin": 0.03, "all methods but RPBE": {"on_each_member's_sign": {"agree": 2, "disagree": 0}, "on_each_pair's_order": {"agree": 1, "disagree": 0}}, "all methods": {"on_each_member's_sign": {"agree": 2, "disagree": 0}, "on_each_pair's_order": {"agree": 0, "disagree": 1}}, "HSE06-D3(BJ) against r²SCAN+rVV10": {"on_each_member's_sign": {"agree": 2, "disagree": 0}, "on_each_pair's_order": {"agree": 1, "disagree": 0}, "mean_difference": -0.195, "mean_absolute_difference_as_percent_of_the_mean_size": 6.4, "mean_absolute_difference_in_changes_between_members_as_percent_of_their_mean_size": 2.5}, "rev-vdW-DF2 against r²SCAN+rVV10": {"on_each_member's_sign": {"agree": 2, "disagree": 0}, "on_each_pair's_order": {"agree": 1, "disagree": 0}, "mean_difference": -0.03, "mean_absolute_difference_as_percent_of_the_mean_size": 1.0, "mean_absolute_difference_in_changes_between_members_as_percent_of_their_mean_size": 1.7}, "ωB97M-V against r²SCAN+rVV10": {"on_each_member's_sign": {"agree": 2, "disagree": 0}, "on_each_pair's_order": {"agree": 1, "disagree": 0}, "mean_difference": -0.18, "mean_absolute_difference_as_percent_of_the_mean_size": 5.9, "mean_absolute_difference_in_changes_between_members_as_percent_of_their_mean_size": 11.8}, "RPBE against r²SCAN+rVV10": {"on_each_member's_sign": {"agree": 2, "disagree": 0}, "on_each_pair's_order": {"agree": 0, "disagree": 1}, "mean_difference": 1.59, "mean_absolute_difference_as_percent_of_the_mean_size": 52.4, "mean_absolute_difference_in_changes_between_members_as_percent_of_their_mean_size": 106.7}}}, {"quantity": "the adsorption energy, in eV", "methods_and_checks": ["Plane-wave PAW DFT on slabs in the DFT code, with no zero-point terms. A learned potential proposed the structures, r²SCAN+rVV10 converged them, and any other method is a single point on those. This sort of step missed our check against measurements. Against 2 measured activation energies of water's and methanol's sticking on Si(001), with zero-point terms added, r²SCAN+rVV10 was off by 0.45 eV on average (123% of their mean size), and too low in each. On the same structures the error was 0.27 eV (74%) in HSE06-D3(BJ), 0.33 eV (92%) in rev-vdW-DF2, 0.15 eV (40%) in RPBE. An apparent activation energy of sticking is only a rough measure of the saddle's energy from the gas. No precursor was checked. RPBE has no dispersion term, so can put a state that dispersion binds, as it does a large adsorbed molecule, far too high. The methods' agreement is therefore also counted without it."], "members": [{"member": "Cl", "note": "Its own record lists a doubt.", "r²SCAN+rVV10": -0.39, "HSE06-D3(BJ)": -0.56, "rev-vdW-DF2": -0.33, "RPBE": 0.24, "ωB97M-V": -0.44}, {"member": "NEtMe", "note": "Its own record lists a doubt.", "r²SCAN+rVV10": -0.78, "HSE06-D3(BJ)": -0.94, "rev-vdW-DF2": -0.67, "RPBE": 0.55, "ωB97M-V": -0.88}], "agreement": {"margin": 0.03, "all methods but RPBE": {"on_each_member's_sign": {"agree": 2, "disagree": 0}, "on_each_pair's_order": {"agree": 1, "disagree": 0}}, "all methods": {"on_each_member's_sign": {"agree": 0, "disagree": 2}, "on_each_pair's_order": {"agree": 0, "disagree": 1}}, "HSE06-D3(BJ) against r²SCAN+rVV10": {"on_each_member's_sign": {"agree": 2, "disagree": 0}, "on_each_pair's_order": {"agree": 1, "disagree": 0}, "mean_difference": -0.165, "mean_absolute_difference_as_percent_of_the_mean_size": 28.2, "mean_absolute_difference_in_changes_between_members_as_percent_of_their_mean_size": 2.6}, "rev-vdW-DF2 against r²SCAN+rVV10": {"on_each_member's_sign": {"agree": 2, "disagree": 0}, "on_each_pair's_order": {"agree": 1, "disagree": 0}, "mean_difference": 0.085, "mean_absolute_difference_as_percent_of_the_mean_size": 14.5, "mean_absolute_difference_in_changes_between_members_as_percent_of_their_mean_size": 12.8}, "ωB97M-V against r²SCAN+rVV10": {"on_each_member's_sign": {"agree": 2, "disagree": 0}, "on_each_pair's_order": {"agree": 1, "disagree": 0}, "mean_difference": -0.075, "mean_absolute_difference_as_percent_of_the_mean_size": 12.8, "mean_absolute_difference_in_changes_between_members_as_percent_of_their_mean_size": 12.8}, "RPBE against r²SCAN+rVV10": {"on_each_member's_sign": {"agree": 0, "disagree": 2}, "on_each_pair's_order": {"agree": 0, "disagree": 1}, "mean_difference": 0.98, "mean_absolute_difference_as_percent_of_the_mean_size": 167.5, "mean_absolute_difference_in_changes_between_members_as_percent_of_their_mean_size": 179.5}}}]}